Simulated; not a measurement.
{"formula": "BP", "space_group": "F-43m", "property": "surface energy and band edges", "of": {"face": "(1 0 0)", "terminations": ["P, with B at 1.13 Å beneath it as cut", "B, with P at 1.13 Å beneath it as cut"]}, "method": {"name": "r²SCAN on a slab", "program": "dft"}, "notes": ["The cut breaks 19.4 B–P (1.96 Å) bonds per nm², for the two new faces together.", "The slab's two sides differ, so its energy and stress are their means, and any pair of numbers is in the order of the terminations.", "The slab is bare and stoichiometric. A learned potential (PET-OMat) chose its cut.", "The remaining notes are on the crystal's structure and ground state.", "The gap in r²SCAN is typically 20 to 30% too narrow, by our tests."], "caution": "Some of these results are doubtful; see the notes after them.", "structure": {"cell": {"a": 4.537}, "sites": [["B", "4a", 0, 0, 0], ["P", "4c", 0.25, 0.25, 0.25]], "relaxed_in": "r²SCAN", "starting_structure": "a measured one from the Crystallography Open Database", "slab": {"atoms": 40, "thickness_A": 22.7, "surface_cell": {"a": 3.21, "b": 6.42, "gamma": 90.0}}}, "values": {"mean_surface_energy_J_per_m2": null, "ionisation_energy_eV": null, "electron_affinity_eV": null}, "ground_state": {"method": "r²SCAN", "program": "dft", "energy_above_hull_meV_per_atom": 0, "magnetic_order": "none"}, "notes_on_the_results": {"notes": ["As cut, the slab has an electric field inside, from a polar cut or from charge that passes between its sides, and it wasn't relaxed. Another termination of this face needn't have one. Such a field tilts a slab's levels, and makes its energy depend on its thickness. So its figures are unreliable, and none is given as a value."], "on_the_method": {"known_error": "None applies, since it gives no value."}}, "run_times": {"this_property": ["The learned potential PET-OMat, screening and relaxations of candidate slabs, 4 runs (at most 128 atoms): from 31 s (1 face) to 93 s (7 faces) on 16 vCPUs, summing to 3.4 min.", "r²SCAN relaxation in a fixed cell (20 atoms, 20 k-points, cell with vacuum, 4 steps): 30 s on 4 vCPUs (AMD EPYC).", "r²SCAN relaxation in a fixed cell, 4 runs (cell with vacuum): from 28 s (28 atoms, 35 k-points, 4 steps) to 98 s (40 atoms, 64 k-points, 3 steps) on 16 vCPUs, summing to 4.1 min.", "r²SCAN single point, 12 runs: from 1 s (2 atoms, 490 k-points) to 33 s (4 atoms, 4,176 k-points) on 4 vCPUs, summing to 3.4 min.", "r²SCAN single point, 8 runs: from 18 s (28 atoms, 63 k-points, cell with vacuum) to 3.6 min (60 atoms, 90 k-points, cell with vacuum) on 16 vCPUs, summing to 8.0 min.", "r²SCAN single point with band energies, 2 runs (cell with vacuum): 41 s (28 atoms, 63 k-points, bands at 37 k-points) and 2.4 min (40 atoms, 144 k-points, bands at 28 k-points) on 16 vCPUs (AMD EPYC).", "r²SCAN single point with band energies, 2 runs (2 atoms, bands at 1 k-point): 1 s (9×9×9 k-mesh) and 1 s (7×7×7 k-mesh) on 4 vCPUs (AMD EPYC).", "HSE06 single point with band energies (2 atoms, 9×9×9 k-mesh, bands at 2 k-points): 5 s on 16 vCPUs (Intel Xeon).", "HSE06 single point, 2 runs (cell with vacuum): 46 s (20 atoms, 20 k-points) and 2.5 min (28 atoms, 25 k-points) on 16 vCPUs.", "Together these used 6.1 vCPU-hours.", "These runs were for 5 cuts of its faces together."]}}